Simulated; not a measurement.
{"formula": "Sn2Se3", "space_group": "Pnma", "property": "relaxed structure and formation energy", "method": {"name": "r²SCAN+rVV10", "program": "dft", "known_error": "On crystals of molecules or chains in our tests, it missed measured formation enthalpies by 0.07 eV per atom and volumes by 3% on average. Its competing phases and elements may have used any of our builds. Put on one zero, their energies agreed within 0.13 meV per atom in nine of ten, but about one magnetic run in fifty ended in another state."}, "notes": ["A learned potential took the relaxation's first steps, and DFT finished it. No distortion of lower symmetry was looked for, except any that an order of spins or orbitals brings, so the crystal may be unstable against one.", "The values with spin–orbit coupling rest on a further run, with no atom moved. All the others leave it out.", "The hull is built from a list of measured and predicted phases of these elements, in the same method. Most of those were relaxed by a learned potential and then loosely by DFT, which in a few left the potential's cell as it was.", "A label such as Sn1 counts that element's sites, in the structure's order.", "The formation energy is relative to grey Sn and trigonal Se."], "caution": "Some of these results are doubtful; see the notes after them.", "values": {"formation_energy_eV_per_atom": -0.426, "energy_above_hull_meV_per_atom": 32, "cohesive_energy_eV_per_atom": 3.43, "band_gap_eV": 0.67, "gap_is_direct": false, "least_direct_gap_eV": 0.93, "density_g_per_cm3": 5.64, "volume_Å3_per_atom": 27.92, "magnetic_order": "none", "formation_energy_with_spin_orbit_eV_per_atom": -0.419, "band_gap_with_spin_orbit_eV": 0.65, "least_direct_gap_with_spin_orbit_eV": 0.91, "dimensions_of_bonding": 1, "is_polar": false, "nearest_neighbours_Å": {"Sn–Se": 2.65}, "neighbours": {"Sn1": "6 Se at 2.65 to 2.76 Å [SnSe₆ octahedron, angles 86 to 95°]", "Sn2": "3 Se (2 at 2.75 and 1 at 2.81 Å) [SnSe₃ trigonal pyramid]", "Se1": "3 Sn (2 at 2.73 and 1 at 2.81 Å)", "Se2": "3 Sn (1 at 2.65 and 2 at 2.75 Å)", "Se3": "3 Sn (1 at 2.67 and 2 at 2.76 Å)"}, "shortest_distances_of_other_pairs_Å": {"Sn–Sn": 3.88}, "lowest_mixture_of_other_formulas": [{"formula": "SnSe2", "space_group": "P-3m1", "share_of_atoms": 0.6, "formation_energy_eV_per_atom": -0.443, "structure_is_from": "the Materials Project"}, {"formula": "SnSe", "space_group": "Pnma", "share_of_atoms": 0.4, "formation_energy_eV_per_atom": -0.478, "structure_is_from": "the Materials Project"}], "energy_above_that_mixture_meV_per_atom": 32}, "structure": {"cell": {"a": 13.874, "b": 3.88, "c": 10.374}, "sites": [["Sn", "4c", 0.041, 0.25, 0.1549], ["Sn", "4c", 0.3463, 0.25, 0.9415], ["Se", "4c", 0.026, 0.25, 0.6835], ["Se", "4c", 0.2111, 0.25, 0.2705], ["Se", "4c", 0.3842, 0.25, 0.4943]], "relaxed_in": "r²SCAN+rVV10", "before_relaxation": {"source": "a calculated one from the Alexandria database", "space_group": "Pnma", "cell": {"a": 15.484, "b": 3.981, "c": 9.816}, "sites": [["Sn", "4c", 0.0463, 0.25, 0.1562], ["Sn", "4c", 0.3563, 0.25, 0.9674], ["Se", "4c", 0.0148, 0.25, 0.6706], ["Se", "4c", 0.1987, 0.25, 0.2858], ["Se", "4c", 0.3941, 0.25, 0.4832]]}}, "notes_on_the_results": {"notes": ["With a gap as narrow as this crystal's, r²SCAN+rVV10 can put the wrong valley lowest, as it does in Ge.", "In a separate calculation of its elastic constants at 0 K, a strain lowered the structure's energy, so it came out mechanically unstable. These values are for it undistorted.", "Through its 6 Se, Sn1 shares edges with 6 Sn. Through its 3 Se, Sn2 shares edges with 2 Sn, and corners with 2 Sn (Sn–Se–Sn 90°).", "The strongest bonds, judged by their lengths, form chains, and the shortest contact between those is Se–Se at 3.34 Å.", "Another structure of this formula, one built by analogy with a form of Sn₂S₃, in space group Pnma too but with its atoms arranged differently, lies 26 meV per atom below the crystal. That structure has a formation energy of −0.452 eV per atom and 27.0 Å³ per atom, and is listed with 20 atoms in its primitive cell. On its own mesh of k-points, that structure's gap is 0.4 eV in r²SCAN+rVV10 (a full calculation, which looks between those k-points, may find it up to 1 eV narrower, or closed).", "No moments survive from a start with parallel spins.", "The band gap is indirect, from a point near k = (0, 0.13, 0) to a point near k = (0, 0.37, 0). The least direct gap lies at a point near k = (0.28, 0, 0.35). Here k is in the reciprocal axes of the conventional cell.", "At its size, the gap in r²SCAN+rVV10 is typically 20 to 40% too narrow, by our tests, and can be under half the real one."]}, "run_times": {"relaxation_and_ground_state": ["The learned potential PET-MAD, first guess at the structure, which DFT may not use (20 atoms): 11 s on 4 vCPUs (Intel Xeon).", "r²SCAN+rVV10 single point, 2 runs (20 atoms): 23 s (24 k-points) and 50 s (16 k-points, spin-polarised) on 4 vCPUs (AMD EPYC).", "r²SCAN+rVV10 relaxation, 3 runs (20 atoms): from 13 s (72 k-points, 2 steps) to 32 s (36 k-points, 11 steps) on 16 vCPUs (AMD EPYC), summing to 73 s.", "r²SCAN+rVV10 single point with band energies, 6 runs (20 atoms, 48 k-points): from 10 s (bands at 10 k-points) to 31 s (bands at 79 k-points) on 16 vCPUs (AMD EPYC), summing to 1.7 min.", "r²SCAN+rVV10+SOC single point with band energies (20 atoms, 24 k-points, bands at 16 k-points): 43 s on 16 vCPUs (AMD EPYC).", "Together these used 64 vCPU-minutes."]}}